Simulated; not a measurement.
{"formula": "SrPtSi", "space_group": "P2_13", "property": "optical response and colour of a metal", "method": {"name": "r²SCAN", "program": "dft", "known_error": "In our tests on 21 metals, its reflectance near 633 nm missed the measured one by 4 percentage points in the median, but by 19 to 28 in copper, TiN and AuAl₂, and in an earlier test by 38 in VN."}, "notes": ["The spectrum is that of independent particles, without local fields or spin–orbit coupling. The free electrons' damping isn't calculated, but taken as 0.1 eV. The transitions between bands are smeared by 0.1 eV, and their lifetimes, which would smooth peaks and dips, are left out.", "A reflectance is a flat surface's at normal incidence, and the colour is that of its mirror reflection in daylight. They and ε are means over polarisations. The film is free-standing and has that mean ε, and the sunlight is AM1.5G. The sphere is far smaller than the wavelength, and a value for a range is a mean over photon energy. The dip is the lowest clear local minimum from 390 to 750 nm, and its place is only rough.", "The lowest plasmon is taken as the first energy at which ε₁ rises through zero with an ε₂ under 2, or under 5 if that zero is sharp. The strongest peak of energy loss can lie far higher. Over 8 eV ε₁ often grazes zero, so the plasmon can be many eV wide, and another zero could have counted. Its energy hasn't been tested against measurement."], "values": {"unscreened_plasma_energy_of_free_electrons_eV": 2.75, "lowest_plasmon_eV": 12.48, "interband_onset_eV": null, "reflectance_percent": {"450 nm": 52, "550 nm": 49, "633 nm": 49, "650 nm": 48}, "permittivity_at_633_nm": {"ε1": 4.2, "ε2": 18}, "dip_in_reflectance": {"wavelength_nm": 520, "reflectance_percent": 46}, "interband_ε2": {"0.5 eV": 16, "0.75 eV": 21, "1 eV": 27, "1.25 eV": 24, "1.5 eV": 18, "2 eV": 18, "3 eV": 12, "5 eV": 4.7}, "colour_CIELAB": {"L*": 75, "a*": 3, "b*": -2, "C*": 3}, "sunlight_absorbed_by_an_opaque_piece_percent": 50, "daylight_through_a_10_nm_film_percent": 27, "absorption_of_a_small_sphere_in_water_um2_per_um3": {"400 to 700 nm": 17, "700 to 1350 nm": 5.9}, "mean_interband_ε2_from_800_to_2500_nm": 22}, "structure": {"cell": {"a": 6.51}, "sites": [["Sr", "4a", 0.1184, 0.1184, 0.1184], ["Pt", "4a", 0.8385, 0.8385, 0.8385], ["Si", "4a", 0.4091, 0.4091, 0.4091]], "relaxed_in": "r²SCAN", "starting_structure": "a calculated one from the Materials Project"}, "ground_state": {"method": "r²SCAN", "program": "dft", "energy_above_hull_meV_per_atom": 0, "magnetic_order": "none"}, "notes_on_the_results": {"notes": ["The mean ε₁ first rises through zero at 0.50 eV, but with an ε₂ of 21 that is too damped to count as a plasmon. The lowest zero that is sharp, or has little loss, is the plasmon at 12.48 eV.", "Up to 8 eV, the mean ε₂ of the transitions between bands has a local peak of 28 at 1.0 eV. It is already over 1 at 0.3 eV, the lowest energy that is looked at, so no onset is given. A clear window, in which it stays under 1 just above the plasmon, is looked for only where the plasmon lies under 5 eV.", "The absorption of a small sphere of it in water has no strong, clear peak between 0.5 and 5 eV, but rises to 72 μm² per μm³ by 5 eV. The sphere's plasmon needs ε₁ near −3.5 and a small ε₂."]}, "run_times": {"this_property": ["r²SCAN single point with independent-particle optics (12 atoms, 250 k-points, 118 empty bands): 10 min on 4 vCPUs (AMD EPYC)."]}}